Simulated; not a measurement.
{"formula": "Ba4Pt2In3", "space_group": "C2/m", "property": "optical response and colour of a metal", "method": {"name": "r²SCAN", "program": "dft", "known_error": "In our tests on 21 metals, its reflectance near 633 nm missed the measured one by 4 percentage points in the median, but by 19 to 28 in copper, TiN and AuAl₂, and in an earlier test by 38 in VN."}, "notes": ["The spectrum is that of independent particles, without local fields or spin–orbit coupling. The free electrons' damping isn't calculated, but taken as 0.1 eV. The transitions between bands are smeared by 0.1 eV, and their lifetimes, which would smooth peaks and dips, are left out.", "A reflectance is a flat surface's at normal incidence, and the colour is that of its mirror reflection in daylight. They and ε are means over polarisations. The film is free-standing and has that mean ε, and the sunlight is AM1.5G. The sphere is far smaller than the wavelength, and a value for a range is a mean over photon energy. The dip is the lowest clear local minimum from 390 to 750 nm, and its place is only rough.", "The lowest plasmon is taken as the first energy at which ε₁ rises through zero with an ε₂ under 2, or under 5 if that zero is sharp. The strongest peak of energy loss can lie far higher. Over 8 eV ε₁ often grazes zero, so the plasmon can be many eV wide, and another zero could have counted. Its energy hasn't been tested against measurement."], "values": {"unscreened_plasma_energy_of_free_electrons_eV": 2.47, "least_unscreened_plasma_energy_over_polarisations_eV": 1.87, "polarisation_of_plasmon_and_onset": "in the direction in which the crystal conducts best", "lowest_plasmon_eV": 9.24, "interband_onset_eV": null, "reflectance_percent": {"450 nm": 41, "550 nm": 49, "633 nm": 54, "650 nm": 54}, "permittivity_at_633_nm": {"ε1": -4.3, "ε2": 12}, "dip_in_reflectance": {"wavelength_nm": 410, "reflectance_percent": 38}, "interband_ε2": {"0.5 eV": 60, "0.75 eV": 40, "1 eV": 27, "1.25 eV": 25, "1.5 eV": 20, "2 eV": 12, "3 eV": 7.3, "5 eV": 3.9}, "plasmonic_quality_−ε1/ε2_at_633_nm": 0.35, "colour_CIELAB": {"L*": 76, "a*": 2, "b*": 10, "C*": 10}, "sunlight_absorbed_by_an_opaque_piece_percent": 45, "daylight_through_a_10_nm_film_percent": 41, "width_of_hyperbolic_range_eV": 0.0, "absorption_of_a_small_sphere_in_water_um2_per_um3": {"400 to 700 nm": 27, "700 to 1350 nm": 6.6}, "mean_interband_ε2_from_800_to_2500_nm": 32}, "structure": {"cell": {"a": 17.94, "b": 4.405, "c": 8.242, "beta": 110.89}, "sites": [["Ba", "4i", 0.2262, 0, 0.179], ["Ba", "4i", 0.4261, 0, 0.6279], ["Pt", "4i", 0.4057, 0, 0.0504], ["In", "2a", 0, 0, 0], ["In", "4i", 0.0981, 0, 0.7428]], "relaxed_in": "r²SCAN", "starting_structure": "a calculated one from the Alexandria database"}, "ground_state": {"method": "r²SCAN", "program": "dft", "energy_above_hull_meV_per_atom": 93, "magnetic_order": "none"}, "notes_on_the_results": {"notes": ["The free electrons' plasma energy is 2.47 eV (3.2 along b, 2.2 at 28° from c and 1.9 at 49° from a). The plasmon is given for light polarised in the direction in which the crystal conducts best. With the transitions between bands, the lowest plasmon lies at 9.24 eV, where that polarisation's ε₁ rises through zero and ε₂, with the free electrons' part, is 0.82.", "For light polarised in the direction in which the crystal conducts best, the ε₂ of the transitions between bands is already over 1 at 0.3 eV, the lowest energy that is looked at, so no onset is given. A clear window, in which it stays under 1 just above the plasmon, is looked for only where the plasmon lies under 5 eV.", "At 633 nm, by axis, ε is −9.2 + 14i along b, −3.0 + 9.7i at 40° from c and −0.80 + 13i at 19° from a. Depending on the polarisation, the reflectance runs from 48 to 64%, a contrast of 16 points.", "The absorption of a small sphere of it in water has no strong, clear peak between 0.5 and 5 eV, but rises to 111 μm² per μm³ by 5 eV. The sphere's plasmon needs ε₁ near −3.5 and a small ε₂.", "From 2.29 eV to 3.90 eV, ε₁ is negative for one polarisation and positive for another, and that is the widest of several such stretches. But to count as hyperbolic it has to be larger in size than ε₂ in both, and no such range is 0.05 eV wide. Within that stretch it comes nearest at 2.95 eV, where ε is −2.9 + 7.6i along b and 2.3 + 6.0i at 48° from a."]}, "run_times": {"this_property": ["r²SCAN single point with independent-particle optics (9 atoms, 200 k-points, 100-point k-mesh for the optics, 169 bands, k·p interpolation between the k-points): 3.2 min on 4 vCPUs (AMD EPYC)."]}}